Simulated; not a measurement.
{"formula": "CdMn3Br8", "space_group": "R-3m", "property": "electric field gradients and quadrupole couplings", "method": {"name": "r²SCAN+U+rVV10 (U = 1.7 eV on Mn)", "program": "dft", "known_error": "In our tests on 74 crystals, none a known magnet or with a U, 83 quadrupole couplings lay typically 10% from the measured ones, but small ones can be far off, and in four salts with nearly degenerate d orbitals Fe's Mössbauer splittings were mostly 1.6 to 3 times too large."}, "notes": ["The gradients are for atoms at rest. Vzz is the tensor's principal value of largest size. A coupling is the size of eQVzz/h, for the isotope's tabulated quadrupole moment Q (Stone, IAEA, INDC(NDS)-0833, 2021). A site's number counts its element's sites in the structure's order.", "The gradients are those of the magnetic state, whose order, uneven filling of the orbitals or slight distortion can give a site a gradient or an asymmetry that the structure's symmetry forbids. Where it makes a site's atoms differ, the largest is given. An NQR line leaves out the hyperfine field of that order, which would split it.", "The remaining notes are on the crystal's structure and ground state.", "In our tests on five chlorides and bromides, the gap in r²SCAN with a U was up to 1.5 eV too narrow.", "r²SCAN+U+rVV10 can choose the wrong magnetic order, or give one to a crystal that really has none."], "caution": "Some of these results are doubtful; see the notes after them.", "values": {"sites": {"Cd": {"Vzz_1e21_V_per_m2": 0.97, "asymmetry": 0.0}, "Mn": {"Vzz_1e21_V_per_m2": 0.39, "asymmetry": 0.87, "isotope": "55Mn", "quadrupole_coupling_size_MHz": 3.09, "highest_NQR_line_MHz": 0.834}, "Br1": {"Vzz_1e21_V_per_m2": -4.17, "asymmetry": 0.0, "Vzz_axis": "along c", "isotope": "79Br", "quadrupole_coupling_size_MHz": 31.1, "highest_NQR_line_MHz": 15.5}, "Br2": {"Vzz_1e21_V_per_m2": -3.84, "asymmetry": 0.41, "Vzz_axis": "at 49° to its shortest bond (to Mn)", "isotope": "79Br", "quadrupole_coupling_size_MHz": 28.7, "highest_NQR_line_MHz": 14.7}}}, "structure": {"cell": {"a": 7.788, "c": 18.819}, "sites": [["Cd", "3a", 0, 0, 0], ["Mn", "9e", 0.5, 0, 0], ["Br", "6c", 0, 0, 0.253], ["Br", "18h", 0.1628, 0.8372, 0.5851]], "relaxed_in": "r²SCAN+U+rVV10 (U = 1.7 eV on Mn)", "starting_structure": "a calculated one from the Alexandria database"}, "ground_state": {"method": "r²SCAN+U+rVV10", "program": "dft", "energy_above_hull_meV_per_atom": 3, "magnetic_order": "antiferromagnetic"}, "notes_on_the_results": {"notes": ["By Löwdin's projections, Br1's p orbital along the axis of Vzz holds 1.88 electrons, and the two across it 1.85 each on average; Br2's p orbital along the axis of Vzz holds 1.88 electrons, and the two across it 1.86 each on average. These counts move charge from anions to cations, so they compare only between sites with like neighbours, and to about 0.03 electron. In our tests an imbalance of under 0.2 electron followed the gradient poorly.", "Where the asymmetry is near 1, Vzz's sign and axis say little."]}, "run_times": {"this_property": ["r²SCAN+U+rVV10 single point with electric field gradients (24 atoms, 64 k-points, spin-polarised): 25 s on 16 vCPUs (AMD EPYC).", "r²SCAN+U+rVV10 single point (24 atoms, 64 k-points, spin-polarised): 27 s on 16 vCPUs (AMD EPYC).", "Together these used 14 vCPU-minutes."]}}